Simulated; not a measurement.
{"formula": "ZrPd2In2", "space_group": "Pmmn", "property": "plasma frequency and Fermi velocity", "method": {"name": "r²SCAN", "program": "The DFT code and BoltzTraP2 26.3.1", "known_error": "In our tests on 28 metals, its plasma frequencies missed the measured ones by 13% in the median and were mostly too high, most of all in the magnets Fe and FeSn, at 1.7 and 2.6 times the measured."}, "notes": ["BoltzTraP2 interpolated the bands from 452 irreducible k-points. The sums over the Fermi surface are at 300 K, without spin–orbit coupling. The plasma frequency is Drude's, unscreened. All electrons are taken to have one mean free path λ, which isn't calculated. Correlations that make electrons heavier are left out."], "values": {"plasma_frequency_eV": 3.82, "rms_fermi_velocity_1e5_m_per_s": 5.21, "resistivity_times_mean_free_path_1e-16_ohm_m2": 18.9, "lowest_plasma_frequency_eV": 1.99, "highest_plasma_frequency_eV": 4.71, "resistivity_times_mean_free_path_along_best_axis_1e-16_ohm_m2": 12.9, "resistivity_times_mean_free_path_along_worst_axis_1e-16_ohm_m2": 59.5}, "structure": {"origin_choice": 2, "cell": {"a": 4.586, "b": 4.597, "c": 9.601}, "sites": [["Zr", "2a", 0.25, 0.25, 0.1746], ["Pd", "2b", 0.25, 0.75, 0.3306], ["Pd", "2b", 0.25, 0.75, 0.9926], ["In", "2a", 0.25, 0.25, 0.5046], ["In", "2a", 0.25, 0.25, 0.8281]], "relaxed_in": "r²SCAN", "starting_structure": "a calculated one from the Alexandria database"}, "ground_state": {"method": "r²SCAN", "program": "dft", "energy_above_hull_meV_per_atom": 43, "magnetic_order": "none"}, "notes_on_the_results": {"notes": ["The plasma frequency is 4.71 eV along a, 4.20 along b and 1.99 along c, with a root mean square of 3.82. On their own k-mesh, these sums have 0.42 states per eV and atom at the Fermi level.", "The resistivity times λ is 12.9 × 10⁻¹⁶ Ω m² along a, 15.6 along b and 59.5 along c, with a harmonic mean of 18.9."]}, "run_times": {"this_property": ["r²SCAN single point with band energies, 5 runs (10 atoms, 216 k-points): from 11 s (bands at 80 k-points) to 24 s (bands at 320 k-points) on 16 vCPUs (AMD EPYC), summing to 91 s.", "BoltzTraP2, band interpolation and Boltzmann transport, 3 runs (10 atoms, 6 bands): from 4 s (80 irreducible k-points) to 4 s (452 irreducible k-points) on 4 vCPUs (AMD EPYC), summing to 12 s.", "Together these used 25 vCPU-minutes."]}}